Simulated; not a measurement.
{"formula": "W2MoCoB3", "space_group": "Cmcm", "property": "surface energy and work function", "of": {"face": "(1 3 0)", "termination": "2 B, with W2B at 0.24 Å beneath it as cut"}, "method": {"name": "r²SCAN on a slab", "program": "dft", "known_error": "In our r²SCAN tests, work functions were 0.2 eV too low on average and up to 0.7 (37 faces of 16 crystals), and five elements' mean surface energies within 21% of measurement; compounds' are untested."}, "notes": ["The slab has no spin, so any moment that Co would take up at the face is left out.", "The surface stress is rough: in our test on one face of a metal, it went from 0.8 to 1.9 N/m with the mesh and the thickness.", "The slab is bare and stoichiometric. A learned potential (PET-OMat) chose its cut and starting positions, from which r²SCAN relaxed it. A reconstruction may have been missed, and no other thickness was tried.", "The values leave out spin–orbit coupling.", "The remaining notes are on the crystal's structure and ground state.", "r²SCAN puts the magnetic metals Cr, Fe and Co too low in energy beside many of their compounds, so one that has been made can seem unstable, most of all where that element is among its competing phases."], "structure": {"cell": {"a": 3.162, "b": 8.409, "c": 10.732}, "sites": [["W", "8f", 0, 0.2884, 0.1062], ["Mo", "4c", 0, 0.001, 0.25], ["Co", "4a", 0, 0, 0], ["B", "4c", 0, 0.7079, 0.25], ["B", "8f", 0, 0.4148, 0.6022]], "relaxed_in": "r²SCAN", "starting_structure": "a calculated one, made by putting other elements into a structure from the Materials Project or the Crystallography Open Database and relaxing it with the learned potential PET-OMat", "slab": {"atoms": 70, "thickness_A": 10.5, "surface_cell": {"a": 6.34, "b": 10.73, "gamma": 90.0}}}, "values": {"surface_energy_J_per_m2": 3.15, "work_function_eV": 4.85, "tensile_surface_stress_averaged_over_directions_N_per_m": 4.6, "outer_atoms_move_out_from_slab_middle_A": {"B": -0.04}}, "ground_state": {"method": "r²SCAN", "program": "dft", "energy_above_hull_meV_per_atom": 3, "magnetic_order": "none"}, "notes_on_the_results": {"notes": ["The cut breaks 17.6 W–B (2.31 to 2.50 Å), 11.8 Mo–B (2.35 to 2.46 Å), 11.8 W–Co (2.64 to 2.68 Å), 11.8 W–Mo (2.84 to 2.87 Å), 8.8 W–W (2.85 to 3.16 Å), 5.9 Co–B (2.05 Å) and 2.9 Mo–Mo (3.16 Å) bonds per nm², for the two new faces together."]}, "run_times": {"this_property": ["The learned potential PET-OMat, first guess at the structure, which DFT may not use (14 atoms): 10 s on 4 vCPUs (AMD EPYC).", "The learned potential PET-OMat, screening and relaxations of candidate slabs, 4 runs: from 33 s (at most 112 atoms, 1 face) to 4.9 min (at most 112 atoms, 13 faces) on 16 vCPUs (AMD EPYC), summing to 7.6 min.", "r²SCAN relaxation in a fixed cell, 4 runs (cell with vacuum): from 14 s (14 atoms, 144 k-points, 5 steps) to 75 s (28 atoms, 54 k-points, 5 steps) on 16 vCPUs, summing to 3.5 min.", "r²SCAN single point, 8 runs: from 17 s (14 atoms, 2,268 k-points) to 2.5 min (14 atoms, 1,722 k-points) on 16 vCPUs, summing to 9.1 min.", "Together these used 5.4 vCPU-hours.", "These runs were for 4 cuts of its faces together."]}}